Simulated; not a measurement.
{"formula": "BaNpVO6", "space_group": "P312", "property": "band gap", "method": {"name": "HSE06, without phonons or spin–orbit coupling", "program": "dft", "known_error": "We have no test on such magnets, and in our tests on four magnetic dioxides of actinides HSE06 missed the measured gap by 0.3 eV on average."}, "notes": ["The least direct gap is taken within one spin.", "HSE06's band edges were sought on its k-mesh, at points where the ground state's bands lie at or near their edges, and where its own levels pointed to a narrower gap. So a place that symmetry doesn't fix is usually taken from those bands, and is only rough.", "HSE06 can hold up moments and open a false gap in a compound that is really a metal, as many with one d electron or a mixed valence are.", "Spin–orbit coupling, which is left out, splits a partly filled f shell, and may change this gap markedly.", "Coordinates of k are in the reciprocal axes of the conventional cell.", "The remaining notes are on the crystal's structure and ground state.", "A partly filled 5f shell has several states in r²SCAN, and a calculation can end in one that is up to 0.1 eV per atom above the lowest, with another gap and another ranking of the magnetic orders.", "The ground state's moments on neptunium are the spins alone, without the orbital moments that spin–orbit coupling brings. The real moments on neptunium, and their order, may be quite different, or they may vanish.", "r²SCAN puts the filled 5f levels of neptunium too high and the empty ones too low, so the real gap may be much wider than r²SCAN's, as it was by 1.5 to 2 eV in our tests of three dioxides.", "r²SCAN can choose the wrong magnetic order, or give one to a crystal that really has none."], "caution": "The crystal's structure or ground state is in some doubt; see the notes after the results.", "structure": {"cell": {"a": 5.37, "c": 5.704}, "sites": [["Ba", "1a", 0, 0, 0], ["Np", "1d", "1/3", "2/3", 0.5], ["V", "1f", "2/3", "1/3", 0.5], ["O", "6l", 0.3897, 0.0187, 0.3101]], "relaxed_in": "r²SCAN", "starting_structure": "a calculated one from the Alexandria database"}, "values": {"band_gap_eV": 2.43, "gap_type": "indirect", "valence_top_at": "A", "conduction_bottom_at": "near k = (0.66, −0.33, 0.22)", "least_direct_gap_eV": 2.59, "least_direct_gap_at": "near k = (0.37, 0.25, 0.41)", "band_gap_with_spin_orbit_eV": null}, "ground_state": {"method": "r²SCAN", "program": "dft", "energy_above_hull_meV_per_atom": 135, "band_gap_eV": 0.41, "band_gap_with_spin_orbit_eV": 0.42, "magnetic_order": "ferromagnetic", "kind_of_order_is_decided_in_this_method": false}, "notes_on_the_results": {"notes": ["Both edges belong to the majority spin.", "HSE06 with spin–orbit coupling isn't set up here for magnets. The change that the coupling makes in r²SCAN would leave a gap of 2.43 eV, but what it does to this partly filled shell there needn't hold in HSE06.", "The remaining notes are on the crystal's structure and ground state.", "The magnetic order is undecided, since the lowest states are too close to rank with confidence.", "The gap depends on the order: in r²SCAN and on the same k-points, another state, with opposed spins and no net moment, has a gap that is 0.09 eV wider."]}, "run_times": {"this_property": ["HSE06 single point with band energies, 2 runs (9 atoms, 4×4×4 k-mesh, bands at 3 k-points, spin-polarised): 93 s to 2.4 min each on 16 vCPUs (Intel Xeon).", "PBEsol+U single point, 2 runs (9 atoms, 3×3×3 k-mesh, spin-polarised): 8 to 12 s each on 4 vCPUs (Intel Xeon).", "PBEsol+U search for the lowest filling of the orbitals (9 atoms, 3×3×3 k-mesh, spin-polarised, light settings): 70 s on 4 vCPUs (Intel Xeon).", "Together these used 68 vCPU-minutes."]}}